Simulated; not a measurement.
{"formula": "LaTa3O9", "space_group": "P2_1/m", "property": "band gap under pressure", "method": {"name": "r²SCAN, from cells of slightly less and more volume with the shape and atoms relaxed, at 0 K", "program": "dft", "known_error": "In our tests of r²SCAN on nine mostly stiff crystals without moments, the gap's dE/d ln V was on average 1.0 eV from the measured one and its dE/dP 7 meV per GPa, though a soft crystal's error per GPa can be many times that."}, "notes": ["The slopes leave out spin–orbit coupling, which can change them.", "The remaining notes are on the crystal's structure and ground state.", "In a wide-gap oxide of Ti, V, Nb, Ta, Mo or W, the gap in r²SCAN is typically 0 to 15% below the measured edge of absorption, by our tests."], "values": {"gap_slope_with_pressure_meV_per_GPa": 37.2, "gap_slope_with_log_volume_eV": -5.11, "least_direct_gap_slope_with_log_volume_eV": -4.96, "hydrostatic_bulk_modulus_GPa": 137}, "structure": {"cell": {"a": 5.489, "b": 7.6, "c": 8.212, "beta": 92.32}, "sites": [["La", "2e", 0.0332, 0.25, 0.4348], ["Ta", "2a", 0, 0, 0], ["Ta", "4f", 0.4751, 0.0068, 0.6999], ["O", "2e", 0.0785, 0.25, 0.9875], ["O", "2e", 0.3637, 0.25, 0.6641], ["O", "2e", 0.449, 0.25, 0.3121], ["O", "4f", 0.1595, 0.5504, 0.7888], ["O", "4f", 0.27, 0.535, 0.4682], ["O", "4f", 0.3126, 0.5449, 0.1237]], "relaxed_in": "r²SCAN", "starting_structure": "a calculated one from the Alexandria database"}, "ground_state": {"method": "r²SCAN", "program": "dft", "energy_above_hull_meV_per_atom": 0, "band_gap_eV": 3.67, "band_gap_with_spin_orbit_eV": 3.63, "magnetic_order": "none"}, "notes_on_the_results": {"notes": ["With 2% less and more volume (steps of 0.02 in ln V), and the shape and atoms relaxed, the pressure changes by +2.85 and −2.64 GPa, which is a bulk modulus of 137 GPa. Each 1% of volume changes a by 0.28%, b by 0.29% and c by 0.43%, and the angles too.", "The r²SCAN gap changes by +100 meV when squeezed and by −105 meV when stretched, so dE/d ln V is −5.11 eV and dE/dP is 37.2 meV per GPa.", "The least direct gap changes by +97 meV when squeezed and by −101 meV when stretched, so its dE/d ln V is −4.96 eV and its dE/dP is 36.2 meV per GPa."]}, "run_times": {"this_property": ["r²SCAN relaxation in a fixed cell, 7 runs (26 atoms, 112 k-points): from 20 s (3 steps) to 65 s (6 steps) on 16 vCPUs (AMD EPYC), summing to 4.2 min.", "r²SCAN single point with band energies, 3 runs (26 atoms, 24 k-points): from 10 s (bands at 56 k-points) to 14 s (bands at 58 k-points) on 16 vCPUs (AMD EPYC), summing to 36 s.", "Together these used 77 vCPU-minutes."]}}